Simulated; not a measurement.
{"formula": "SrRhCuSb2", "space_group": "P4/nmm", "property": "band gap", "method": {"name": "HSE06, without phonons or spin–orbit coupling", "program": "dft", "known_error": "In our tests HSE06 closed several narrow gaps, of up to 0.3 eV, and an optical one of 0.75 eV. A zero can also be false where the real crystal has a lower symmetry."}, "structure": {"origin_choice": 2, "cell": {"a": 4.633, "c": 10.402}, "sites": [["Sr", "2c", 0.25, 0.25, 0.2433], ["Rh", "2a", 0.75, 0.25, 0], ["Cu", "2c", 0.25, 0.25, 0.6283], ["Sb", "2b", 0.75, 0.25, 0.5], ["Sb", "2c", 0.25, 0.25, 0.8767]], "relaxed_in": "r²SCAN", "starting_structure": "a calculated one from the Open Quantum Materials Database"}, "values": {"band_gap_eV": 0.0, "band_gap_with_spin_orbit_eV": null}, "ground_state": {"method": "r²SCAN", "program": "dft", "energy_above_hull_meV_per_atom": 106, "band_gap_eV": 0.0, "band_gap_with_spin_orbit_eV": 0.0, "magnetic_order": "none"}, "notes_on_the_results": {"notes": ["HSE06 with spin–orbit coupling wasn't run, since so plain a metal would have no gap with it either."]}, "run_times": {"this_property": ["HSE06 single point with band energies (10 atoms, 64 k-points, bands at 9 k-points): 36 s on 16 vCPUs (Intel Xeon)."]}}